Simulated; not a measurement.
{"formula": "CaFe5O7", "space_group": "Cmcm", "property": "magnetic ground state among collinear orders", "method": {"name": "r²SCAN+U (U = 2.5 eV on Fe)", "program": "dft", "known_error": "On oxides and halides with a U in our tests, it told rightly whether a magnet has a net moment or is an antiferromagnet in 158 of 184, missed measured ordered moments by 0.3 μB on average, and gave an order to 10 of 11 that really have none. Its competing phases and elements may have used one too. Put on one zero, their energies agreed within 0.13 meV per atom in nine of ten, but about one magnetic run in fifty ended in another state."}, "notes": ["The moments are spins alone, and a site's is that within a sphere whose radius is about 0.4 of its atom's shortest bond.", "A label such as Fe1 counts that element's sites, in the structure's order.", "In our tests on oxides, the gap in r²SCAN with a U missed measured ones by 0.5 eV on average, and was about as often too wide as too narrow."], "caution": "Some of these results are doubtful; see the notes after them.", "structure": {"cell": {"a": 3.066, "b": 9.988, "c": 18.232}, "sites": [["Ca", "4c", 0, 0.2266, 0.25], ["Fe", "4a", 0, 0, 0], ["Fe", "8f", 0, 0.2677, 0.5756], ["Fe", "8f", 0, 0.4743, 0.1561], ["O", "4c", 0, 0.5584, 0.25], ["O", "8f", 0, 0.0977, 0.0983], ["O", "8f", 0, 0.1723, 0.6654], ["O", "8f", 0, 0.3519, 0.0319]], "relaxed_in": "r²SCAN+U (U = 2.5 eV on Fe)", "starting_structure": "a calculated one from the Materials Project"}, "values": {"magnetic_order": "antiferromagnetic", "kind_of_order_is_decided_in_this_method": true, "net_moment_μB_per_formula_unit": 0.0, "site_moments_μB": {"Fe1": [3.41, -3.41], "Fe2": [3.83, -3.83], "Fe3": [3.29, -3.29], "O2": [0.04, -0.04], "O3": [0.16, -0.16], "O4": [0.04, -0.04]}, "list_of_orders": [{"order": "the ground state's order (spins opposed in none of the Fe2–Fe3 pairs at 3.02 Å, all of the Fe1–Fe1 pairs at 3.06 Å, all of the Fe3–Fe3 pairs at 3.41 Å, all of the Fe2–Fe3 pairs at 4.30 Å and all of the Fe1–Fe2 pairs at 4.31 Å)", "energy_meV_per_magnetic_atom": -83}, {"order": "spins opposed in all of the Fe2–Fe3 pairs at 3.02 Å, none of the Fe1–Fe1 pairs at 3.06 Å, all of the Fe3–Fe3 pairs at 3.41 Å, all of the Fe2–Fe3 pairs at 4.30 Å and all of the Fe1–Fe2 pairs at 4.31 Å", "energy_meV_per_magnetic_atom": -74}, {"order": "spins opposed in none of the Fe2–Fe3 pairs at 3.02 Å, all of the Fe1–Fe1 pairs at 3.06 Å, none of the Fe3–Fe3 pairs at 3.41 Å, all of the Fe2–Fe3 pairs at 4.30 Å and all of the Fe1–Fe2 pairs at 4.31 Å", "energy_meV_per_magnetic_atom": -69}, {"order": "parallel spins", "energy_meV_per_magnetic_atom": 0}]}, "ground_state": {"method": "r²SCAN+U", "program": "dft", "energy_above_hull_meV_per_atom": 25}, "notes_on_the_results": {"notes": ["By their coarse meshes of k-points, the list's energies can be several meV off.", "Another structure of this formula, one from the Materials Project in space group P2_1/m, lies 17 meV per atom below the crystal.", "The lowest calculated mixture of competing phases rests on the fitted energy of Fe, with which that metal's compounds are usually off by 0.1 eV for each of its atoms, and seldom by over 0.3. Alloys and other metal-rich compounds of Fe are left out in r²SCAN+U, and one of them might lower the mixture.", "Spins are parallel out to 3.01 Å, and opposed in all of the Fe1–Fe1 pairs at 3.07 Å and in all of the Fe2–Fe2 pairs at 3.07 Å. The pairs that O bridges at over 140° are Fe–O–Fe at 4.27 Å (163°) and 4.30 Å (171°), all opposed.", "This is the lowest state found from 78 collinear starts. The list's distances and energies, per Fe, are from rougher runs with fewer k-points, on the structure relaxed from parallel spins. With the two compared states relaxed and with the full k-points, this state lies 87 meV per Fe below parallel spins. The list leaves out further states, from −63 up.", "In its magnetic order, a distortion shifts atoms by up to 0.01 Å, which is averaged out in the structure that is given.", "The electrons with a U may settle in several states, and this is the lowest that a search found in this cell."]}}